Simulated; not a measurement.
{"formula": "LiTaF6", "space_group": "R-3", "property": "band gap", "method": {"name": "HSE06, without phonons or spin–orbit coupling, but for the values that name the coupling", "program": "dft", "known_error": "We have no test on such crystals, and in our tests on other compounds of early transition metals HSE06 was usually wider than the measured gap, mostly an edge of absorption, by 0.4 to 1.0 eV."}, "notes": ["HSE06's band edges were sought on its k-mesh, at points where the ground state's bands lie at or near their edges, and where its own levels pointed to a narrower gap. So a place that symmetry doesn't fix is usually taken from those bands, and is only rough.", "The change that spin–orbit coupling makes to the gap is from HSE06 made self-consistent with it.", "Coordinates of k are in the reciprocal axes of the conventional cell."], "values": {"band_gap_eV": 8.66, "gap_type": "indirect", "valence_top_at": "Γ", "conduction_bottom_at": "zone-boundary point k = (0.5, 0, 0.5)", "least_direct_gap_eV": 8.71, "least_direct_gap_at": "near k = (0, 0.34, 0.03)", "band_gap_with_spin_orbit_eV": 8.53, "least_direct_gap_with_spin_orbit_eV": 8.59}, "structure": {"cell": {"a": 5.205, "c": 13.618}, "sites": [["Li", "3a", 0, 0, 0], ["Ta", "3b", 0, 0, 0.5], ["F", "18f", 0.0088, 0.4023, 0.2475]], "relaxed_in": "r²SCAN", "starting_structure": "a calculated one from the Materials Project"}, "ground_state": {"method": "r²SCAN", "program": "dft", "energy_above_hull_meV_per_atom": 0, "band_gap_eV": 7.12, "band_gap_with_spin_orbit_eV": 6.97, "magnetic_order": "none"}, "run_times": {"this_property": ["HSE06 single point with band energies, 2 runs (8 atoms): 6 s (4×4×4 k-mesh, bands at 1 k-point) and 9 s (50 k-points, bands at 2 k-points) on 16 vCPUs (AMD EPYC).", "HSE06+SOC single point with band energies (8 atoms, 50 k-points, bands at 2 k-points): 37 s on 16 vCPUs (AMD EPYC).", "Together these used 14 vCPU-minutes."]}}